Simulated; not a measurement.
{"formula": "MnSb2N4H8S4", "space_group": "C2/c", "property": "refractive index and optical absorption", "method": {"name": "r²SCAN+rVV10 by independent particles, moved to HSE06's gap, without excitons, local fields, phonons or spin–orbit coupling", "program": "dft", "known_error": "We have no test on magnets, and in our tests on 54 other crystals with direct gaps over 1.2 eV, it missed the refractive index measured below the gap by 3% on average."}, "notes": ["In a magnet one shift for all transitions is crude, and those within an ion's own shell, which colour many such crystals, are missing. Local fields would lower the index and the absorption most for light polarised perpendicular to its layers. In our tests on four layered semiconductors, that index less the one within the layers was 0.2 to 0.6 too high, so a large birefringence may be half the real one, and a small one many times too small or of the wrong sign. If p, d or f levels of Sb form a band edge, spin–orbit coupling mixes them, which can brighten a weak or forbidden transition, though not one that parity forbids, and can shrink the spread between polarisations.", "The onsets share the error of HSE06's gap. In our tests on eight chalcogenides of divalent manganese, HSE06 missed the measured gap by 0.3 eV on average, and was about 1 eV too narrow in the one oxide.", "Coordinates of k are in the reciprocal axes of the conventional cell.", "The remaining notes are on the crystal's structure and ground state.", "Without a U, the gap in r²SCAN+rVV10 of a compound with moments on an open d shell can be several times too narrow.", "r²SCAN+rVV10 can choose the wrong magnetic order, or give one to a crystal that really has none."], "caution": "Some of these results are doubtful; see the notes after them.", "structure": {"cell": {"a": 19.521, "b": 4.354, "c": 11.715, "beta": 92.6}, "sites": [["Mn", "4a", 0, 0, 0], ["Sb", "8f", 0.1973, 0.1344, 0.1397], ["N", "8f", 0.0352, 0.3629, 0.3789], ["N", "8f", 0.0682, 0.3669, 0.9269], ["H", "8f", -0.009, 0.4367, 0.3377], ["H", "8f", 0.0658, 0.2674, 0.3195], ["H", "8f", 0.0975, 0.2732, 0.8653], ["H", "8f", 0.1008, 0.4482, 0.9906], ["S", "8f", 0.0947, 0.1707, 0.6538], ["S", "8f", 0.2055, 0.2512, 0.3458]], "relaxed_in": "r²SCAN+rVV10", "starting_structure": "a measured one from the Crystallography Open Database"}, "values": {"refractive_index_at_long_wavelengths": 2.35, "electronic_permittivity": 5.51, "refractive_index_at_589_nm": 2.52, "refractive_index_at_589_nm_by_polarisation": {"at 24° from c": 2.37, "along b": 2.48, "at 27° from a": 2.71}, "birefringence_at_long_wavelengths": 0.253, "birefringence_at_589_nm": 0.343, "abbe_number": null, "onset_of_direct_absorption_at_1_per_μm_eV": 2.51, "onset_above_band_gap_eV": 0.52, "onset_of_direct_absorption_at_10_per_μm_eV": 3.23, "direct_absorption_at_589_nm_per_μm": 0.63, "efficiency_of_an_ideal_solar_cell_0.5_μm_thick_by_direct_absorption_percent": 13.9}, "ground_state": {"method": "r²SCAN+rVV10", "program": "dft", "energy_above_hull_meV_per_atom": 109, "magnetic_order": "antiferromagnetic"}, "notes_on_the_results": {"notes": ["Every transition is moved up by 0.92 eV, which makes the least direct gap 2.00 eV, as in HSE06. That is also its band gap, to within 0.02 eV.", "The transition across r²SCAN+rVV10's least direct gap, at the zone-boundary point k = (1, 0, 0), is weak: its Kane energy 2|p|²/m is 0.06 eV, as a mean over polarisations. The first transition at that point whose mean Kane energy is 1 eV or more lies 1.23 eV higher.", "Direct absorption that is under 1 per μm, but can still matter in a thick piece, begins at the least direct gap of 2.00 eV.", "Some polarisation reaches 1 per μm at 2.05 eV, and at 3.04 eV all of them do, a spread of 1.00 eV. The first polarisation lies at 43° from c and the last at 29° from c, 72° apart. In between, the strongest absorption falls back to 1.6 per μm, at 2.75 eV.", "Up to 9 eV, the mean ε₂, smoothed by 0.1 eV, has peaks of 2.2 at 3.4 eV, 7.8 at 5.2 eV and 5.3 at 8.3 eV.", "Light of 589 nm lies above the direct gap, so the index there is the real part of a complex one, which we haven't tested and which can change fast with the wavelength. The mean index rises by 0.1092 from 656 to 486 nm, for an Abbe number of 14.0, which doesn't count, since the crystal absorbs at or near those wavelengths.", "Sunlight (AM1.5G) offers 14.9 mA/cm² above the band gap of 1.99 eV, of which a film 500 nm thick on a mirror, with no reflection at its front, absorbs 9.0. With only the radiative loss of a perfect absorber with that gap, a film's efficiency would be 13.9%."]}, "run_times": {"this_property": ["HSE06 single point with band energies (38 atoms, 25 k-points, bands at 6 k-points, spin-polarised): 79 s on 16 vCPUs (AMD EPYC).", "r²SCAN+rVV10 single point with independent-particle optics (38 atoms, 80 k-points, 216 bands, k·p interpolation between the k-points, spin-polarised): 2.3 min on 16 vCPUs (AMD EPYC).", "r²SCAN+rVV10 single point with independent-particle optics (38 atoms, 80 k-points, 1 k-point for the optics, 58 empty bands, spin-polarised): 1.7 min on 16 vCPUs (AMD EPYC).", "Together these used 85 vCPU-minutes."]}}